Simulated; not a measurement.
{"formula": "Cs2Ca3Cl8", "space_group": "C2/m", "property": "band gap", "method": {"name": "HSE06, without phonons or spin–orbit coupling, but for the values that name the coupling", "program": "dft"}, "notes": ["Coordinates of k are in the reciprocal axes of the conventional cell."], "structure": {"cell": {"a": 16.359, "b": 8.241, "c": 7.076, "beta": 108.06}, "sites": [["Cs", "4i", 0.2675, 0, 0.83], ["Ca", "2a", 0, 0, 0], ["Ca", "4h", 0, 0.2586, 0.5], ["Cl", "4i", 0.0928, 0, 0.4002], ["Cl", "4i", 0.3931, 0, 0.5308], ["Cl", "8j", 0.0956, 0.226, 0.888]], "relaxed_in": "r²SCAN+rVV10", "starting_structure": "a calculated one from the Alexandria database"}, "values": {"band_gap_eV": 6.58, "gap_type": "indirect", "valence_top_at": "zone-boundary point k = (0.5, 0.5, −0.5)", "conduction_bottom_at": "Γ", "least_direct_gap_eV": 6.69, "least_direct_gap_at": "Γ", "band_gap_with_spin_orbit_eV": 6.57}, "ground_state": {"method": "r²SCAN+rVV10", "program": "dft", "energy_above_hull_meV_per_atom": 57, "band_gap_eV": 5.79, "magnetic_order": "none"}, "notes_on_the_results": {"notes": ["The gap with spin–orbit coupling is HSE06's, less the 0.01 eV that the coupling takes from the gap in r²SCAN on this structure."], "on_the_method": {"known_error": "In our tests on 19 halides to which it gave over 6 eV, HSE06 was 2 eV narrower than the measured gap on average."}}, "run_times": {"this_property": ["HSE06 single point with band energies (13 atoms, 15 k-points, bands at 6 k-points): 24 s on 16 vCPUs (Intel Xeon).", "r²SCAN single point, 2 runs (13 atoms): 18 s (24 k-points) and 44 s (84 k-points) on 4 vCPUs (Intel Xeon).", "r²SCAN single point with band energies (13 atoms, 24 k-points, bands at 65 k-points): 21 s on 16 vCPUs (Intel Xeon).", "r²SCAN single point with band energies (13 atoms, 24 k-points, bands at 28 k-points): 26 s on 4 vCPUs (Intel Xeon).", "r²SCAN+SOC single point with band energies (13 atoms, 24 k-points, with a search for the band edges over many further k-points): 16 s on 16 vCPUs (AMD EPYC).", "Together these used 22 vCPU-minutes.", "Of these, the runs added for a study of the band edges with spin–orbit coupling (methods run: r²SCAN, r²SCAN+SOC) used 16 vCPU-minutes.", "A calculation may also rest on runs that weren't added for it."]}}